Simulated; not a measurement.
{"formula": "LiInTe2", "space_group": "I-42d", "property": "the band gap as a Kohn–Sham gap plus an explicit derivative discontinuity", "method": {"name": "the GLLB-SC potential, starting from the crystal as relaxed in r²SCAN+rVV10", "program": "GPAW 26.7.0", "run_in": "GLLB-SC", "in_general": "Kuisma and colleagues' potential (2010) models exact exchange, and jumps when an electron is added. It runs self-consistently on the ground state's structure, in any antiferromagnetic order, without spin–orbit coupling. Against measured gaps (Tran and Blaha's list, 2017), at measured cells, ours err by 0.35 eV without bias for 29 common s–p semiconductors. They average 0.8 eV too high for 19 wide-gap insulators, and 0.9 too low for four copper(I) compounds. GPAW gives the levels and the discontinuity, and our own scripts find the band edges. Any check in JDFTx uses pseudopotentials from an atomic solver of our own, since it can't read GPAW's files."}, "values": {"band_gap_in_GLLB-SC_in_eV": 2.61, "excess_of_the_least_direct_gap_over_the_band_gap_in_GLLB-SC_in_eV": 0}, "structure": {"cell": {"a": 6.441, "c": 12.598}, "sites": [["Li", "4a", 0, 0, 0], ["In", "4b", 0, 0, 0.5], ["Te", "8d", 0.2422, 0.25, 0.125]], "relaxed_in": "r²SCAN+rVV10", "starting_structure": "a calculated one from the Materials Project"}, "notes_on_the_results": {"notes": ["Band gap in GLLB-SC, by GPAW, on the structure that r²SCAN+rVV10 gave: 2.61 eV, direct, at Γ.", "The Kohn–Sham levels lie 1.83 eV apart, and the derivative discontinuity raises the empty ones by 0.78 eV.", "Band gap in r²SCAN+rVV10 itself, by our DFT code in the ground state: 1.93 eV, direct, at Γ."]}, "run_times": {"this_calculation": ["GPAW, GLLB-SC ground state and band-edge search (8 atoms, 32 k-points): 1.7 min on 16 vCPUs (Intel Xeon)."]}}